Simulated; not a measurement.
{"formula": "LaMg5Ge2", "space_group": "Immm", "property": "orbital make-up of the electronic states", "method": {"name": "r²SCAN, with Löwdin's projections of the states", "program": "our DFT code", "known_error": "In our tests on 61 crystals, our DFT code and VASP agreed within 0.05 eV on a centre and 1 point on a share nine times in ten, but another choice of orbitals often changes a share by 10 to 60% of itself, and typically moves a centre by 0.1 eV, or by 0.3 for an early metal's d and 0.7 for a metal's p."}, "notes": ["Our DFT code projects the states on free atoms' orbitals, made orthogonal by Löwdin's method, and our own script averages over energy, so counts and shares are approximate.", "A shell's centre is the mean energy of the middle 80% of its filled states, over all its element's atoms, and its marks are the means around their 10% and 90% points. Its count includes its share of the bonds, so a formally empty shell has one too.", "Energies are from the Fermi level, and states are counted down to −12 eV, or −17 for La 5d, Ge 4s and Ge 4p. A shell may have gaps between its marks, so its centre is a mean and needn't be a level. Weight in a distant band can pull a mark far out, and the centre too.", "Densities of states are of both spins, and are converged to about 5%, except beside narrow peaks and in dips. Those at the Fermi level are averaged over about 0.1 eV, so beside a steep edge they take in its tail.", "The d shell of La is wide enough to take in part of the neighbours' states, so its weight in the filled states and at the Fermi level can be too high.", "The f shell of La is empty in the free atom, so its count is mixed in from other states, and its weight in the filled states and at the Fermi level depends much on the projection."], "caution": "Some of these results are doubtful; see the notes after them.", "values": {"filled_shells": {"La 5d": {"electrons_per_atom": 2.5, "centre_eV": -2.06, "lower_mark_eV": -6.2, "upper_mark_eV": -0.3}, "La 4f": {"electrons_per_atom": 0.2, "centre_eV": -1.47, "lower_mark_eV": -4.0, "upper_mark_eV": -0.3}, "Ge 4s": {"electrons_per_atom": 1.7, "centre_eV": -8.87, "lower_mark_eV": -9.7, "upper_mark_eV": -4.6}, "Ge 4p": {"electrons_per_atom": 4.0, "centre_eV": -2.85, "lower_mark_eV": -4.9, "upper_mark_eV": -1.2}}, "states_at_the_fermi_level_per_eV_per_atom": 0.33, "mean_states_per_eV_per_atom_in_ranges_from_the_fermi_level": {"−1.5 to 0 eV": 0.33, "−0.3 to 0 eV": 0.31, "0 to 0.3 eV": 0.36, "0 to 1.5 eV": 0.61}, "shares_at_the_fermi_level_percent": {"La 5d": 36, "Ge 4p": 9, "Ge 4s": 3, "La 4f": 3, "the rest": 49}, "states_at_the_fermi_level_per_eV_per_atom_of_its_element": {"La 5d": 0.96, "La 4f": 0.069, "Ge 4s": 0.043, "Ge 4p": 0.12}}, "structure": {"cell": {"a": 4.254, "b": 8.309, "c": 10.281}, "sites": [["La", "2a", 0, 0, 0], ["Mg", "2d", 0.5, 0, 0.5], ["Mg", "8l", 0, 0.1835, 0.3475], ["Ge", "4j", 0.5, 0, 0.2321]], "relaxed_in": "r²SCAN", "starting_structure": "a calculated one from the Alexandria database"}, "ground_state": {"method": "r²SCAN", "program": "our DFT code", "energy_above_hull_meV_per_atom": 60, "magnetic_order": "none"}, "notes_on_the_results": {"notes": ["Within 1.5 eV of the Fermi level the density of states, per eV and atom and averaged over about 0.1 eV, is highest (1.14) at the upper end of that range. Within 1.5 eV of the Fermi level it is lowest (0.24) at −0.60 eV.", "The rest of the states lies in shells that aren't named, such as most elements' outer s, or in no orbital, as between the atoms. At the Fermi level it is so large that the named shells are a poor description. Most metals' empty p shells aren't projected on, so their neighbours' counts and shares take in part of that weight."]}, "run_times": {"this_property": ["Our DFT code, r²SCAN single point with density of states (8 atoms, 9×9×9 k-mesh, 17×17×17 k-mesh for the density of states): 35 s on 16 vCPUs (AMD EPYC)."]}}